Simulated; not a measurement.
{"formula": "CuPN2", "space_group": "I-42d", "property": "relaxed structure and formation energy", "method": {"name": "r²SCAN", "program": "dft", "known_error": "On compounds other than oxides and halides in our tests, it missed measured formation enthalpies by 0.06 eV per atom and volumes by 1.6% on average. Its competing phases and elements may have used one too. Put on one zero, their energies agreed within 0.13 meV per atom in nine of ten, but about one magnetic run in fifty ended in another state."}, "notes": ["A learned potential took the relaxation's first steps, and DFT finished it. No distortion of lower symmetry was looked for, except any that an order of spins or orbitals brings, so the crystal may be unstable against one.", "The hull is built from a list of measured and predicted phases of these elements, in the same method. Most of those were relaxed by a learned potential and then loosely by DFT, which in a few left the potential's cell as it was.", "In our tests the cohesive energies of 22 transition metals missed by 0.4 eV per atom on average, and a compound carries its elements' errors in proportion.", "The formation energy is relative to fcc Cu, black P (measured enthalpies usually start from red P or else from white P, which lies higher) and N₂ molecules.", "Our list of phases has no other structure of this formula, so none was compared.", "The gap in r²SCAN is typically 20 to 30% too narrow, by our tests."], "structure": {"cell": {"a": 4.461, "c": 7.692}, "sites": [["Cu", "4a", 0, 0, 0], ["P", "4b", 0, 0, 0.5], ["N", "8d", 0.3341, 0.25, 0.125]], "relaxed_in": "r²SCAN", "before_relaxation": {"source": "a calculated one from the Materials Project", "space_group": "I-42d", "cell": {"a": 4.455, "c": 7.681}, "sites": [["Cu", "4a", 0, 0, 0], ["P", "4b", 0, 0, 0.5], ["N", "8d", 0.3352, 0.25, 0.125]]}}, "values": {"formation_energy_eV_per_atom": -0.267, "energy_above_hull_meV_per_atom": 16, "cohesive_energy_eV_per_atom": 4.48, "band_gap_eV": 2.13, "gap_is_direct": false, "least_direct_gap_eV": 2.38, "density_g_per_cm3": 5.32, "volume_Å3_per_atom": 9.57, "magnetic_order": "none", "dimensions_of_bonding": 3, "is_polar": false, "nearest_neighbours_Å": {"P–N": 1.65, "Cu–N": 2.09}, "neighbours": {"Cu": "4 N at 2.09 Å [CuN₄ tetrahedron, angles 102 to 125°]", "P": "4 N at 1.65 Å", "N": "2 P at 1.65 Å (127° apart) and 2 Cu at 2.09 Å"}, "shortest_distances_of_other_pairs_Å": {"Cu–Cu": 2.94}, "lowest_mixture_of_other_formulas": [{"formula": "P3N5", "space_group": "C2/c", "share_of_atoms": 0.667, "formation_energy_eV_per_atom": -0.421, "structure_is_from": "the Materials Project"}, {"formula": "Cu", "share_of_atoms": 0.25}, {"formula": "N2", "space_group": "Pa-3", "share_of_atoms": 0.083, "formation_energy_eV_per_atom": -0.016, "structure_is_from": "the Materials Project"}], "energy_above_that_mixture_meV_per_atom": 16}, "notes_on_the_results": {"notes": ["Through its 4 N, Cu shares corners with 4 Cu (Cu–N–Cu 89°) and 8 P. Through its 4 N, P shares corners with 8 Cu and 4 P (P–N–P 127°).", "The relaxed crystal is itself among the listed phases, one from the Materials Project, and the Materials Project or the COD lists a sample in its space group.", "No moments survive from a start with parallel spins.", "The band gap is indirect, from a point near k = (0.67, 0, 0) to Γ. The least direct gap lies at Γ. Here k is in the reciprocal axes of the conventional cell."]}, "run_times": {"relaxation_and_ground_state": ["r²SCAN single point, 2 runs (8 atoms): 6 s (5×5×5 k-mesh, spin-polarised) and 6 s (600 k-points) on 4 vCPUs.", "r²SCAN relaxation (8 atoms, 5×5×5 k-mesh, 5 steps): 5 s on 4 vCPUs (AMD EPYC 9R45).", "r²SCAN single point with band energies, 2 runs (8 atoms, 5×5×5 k-mesh): 4 s (bands at 10 k-points) and 6 s (bands at 95 k-points) on 4 vCPUs (AMD EPYC).", "Together these used 1.8 vCPU-minutes."]}}